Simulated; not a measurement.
{"series": "HfO2 with 2 Lu on cation sites and 1 anion vacancy, in a cell of 32 formula units, as a (111) film", "what_changes": "the strain", "about": "These values are gathered from the members' own records, and the series may have further members that aren't given here. A pair of members is compared in the methods that have both. The methods disagree on it if two put it in opposite orders, each by more than any stated margin, and it's otherwise too close to tell if one is within that margin. Signs are counted likewise. A percentage is null where the mean size is within the margin. Agreement between methods doesn't show that they're right.", "quantities": [{"quantity": "the monoclinic (P2₁/c) phase's energy over that of the polar phase in the film's named orientation, in meV per formula unit"}, {"quantity": "the tetragonal (P4₂/nmc) phase's energy over that of the polar phase in the film's named orientation, in meV per formula unit"}, {"quantity": "the best-oriented polar phase's energy over that of the polar phase in the film's named orientation, in meV per formula unit"}, {"quantity": "the polar phase's gap, in eV", "methods_and_checks": ["DFT, from structures that the learned potential PET-MAD proposed. Each semilocal functional has its own relaxations, and any other method is a single point on those of r²SCAN+rVV10. A film is a bulk cell, strained from its own composition's stress-free polar phase. The gap counts a defect's level. The nearest checks against measurements follow. The HSE06 gap, against a film of Hf0.5Zr0.5O2: 6% too high on 1 value (mark 10%). This met our marks."], "agreement": {"margin": 0.03, "all methods": {"on_each_pair's_order": {"agree": 3, "disagree": 0}}, "r²SCAN against r²SCAN+rVV10": {"on_each_pair's_order": {"agree": 3, "disagree": 0}, "mean_difference": 0.0967, "mean_absolute_difference_as_percent_of_the_mean_size": 2.5}, "PBEsol against r²SCAN+rVV10": {"on_each_pair's_order": {"agree": 3, "disagree": 0}, "mean_difference": -0.393, "mean_absolute_difference_as_percent_of_the_mean_size": 10.3}, "LDA against r²SCAN+rVV10": {"on_each_pair's_order": {"agree": 3, "disagree": 0}, "mean_difference": -0.447, "mean_absolute_difference_as_percent_of_the_mean_size": 11.7}, "HSE06 against r²SCAN+rVV10": {"on_each_pair's_order": {"agree": 3, "disagree": 0}, "mean_difference": 1.15, "mean_absolute_difference_as_percent_of_the_mean_size": 30.1}}}, {"quantity": "the barrier to uniform reversal by the tetragonal structure, in meV per formula unit"}, {"quantity": "the barrier to uniform reversal across the cation planes, in meV per formula unit"}, {"quantity": "the barrier on the lowest free path found, in meV per formula unit"}, {"quantity": "the polarisation that reverses by the tetragonal structure, in μC/cm²", "methods_and_checks": ["DFT, from structures that the learned potential PET-MAD proposed. Each semilocal functional has its own relaxations, and any other method is a single point on those of r²SCAN+rVV10. A film is a bulk cell, strained from its own composition's stress-free polar phase. The nearest checks against measurements follow, for r²SCAN+rVV10. The polarisation by the tetragonal route, against spontaneous ones inferred from Y-doped HfO2 films: 12% off on 3 values (mark 20%). This met our marks. That polarisation, against √3 times the remanent one of (111) HfO2 films with Ce, Y or Zr: 2.1 times as large on 5 values (mark 20%); the changes are 46% off; 2 of 2 go the right way. This missed our marks. A remanent value counts only the part of a film that is polar and switches."], "agreement": {"margin": 0.3, "all methods": {"on_each_pair's_order": {"agree": 3, "disagree": 0}}, "r²SCAN against r²SCAN+rVV10": {"on_each_pair's_order": {"agree": 3, "disagree": 0}, "mean_difference": -1.93, "mean_absolute_difference_as_percent_of_the_mean_size": 3.9}, "PBEsol against r²SCAN+rVV10": {"on_each_pair's_order": {"agree": 3, "disagree": 0}, "mean_difference": 0.333, "mean_absolute_difference_as_percent_of_the_mean_size": 0.7}, "LDA against r²SCAN+rVV10": {"on_each_pair's_order": {"agree": 3, "disagree": 0}, "mean_difference": 2.67, "mean_absolute_difference_as_percent_of_the_mean_size": 5.4}}}, {"quantity": "the polarisation that reverses across the cation planes, in μC/cm²", "methods_and_checks": ["DFT, from structures that the learned potential PET-MAD proposed. Each semilocal functional has its own relaxations, and any other method is a single point on those of r²SCAN+rVV10. A film is a bulk cell, strained from its own composition's stress-free polar phase. The nearest checks against measurements follow, for r²SCAN+rVV10. The polarisation by the tetragonal route, against spontaneous ones inferred from Y-doped HfO2 films: 12% off on 3 values (mark 20%). This met our marks. That polarisation, against √3 times the remanent one of (111) HfO2 films with Ce, Y or Zr: 2.1 times as large on 5 values (mark 20%); the changes are 46% off; 2 of 2 go the right way. This missed our marks. A remanent value counts only the part of a film that is polar and switches."], "agreement": {"margin": 0.3, "all methods": {"on_each_pair's_order": {"agree": 3, "disagree": 0}}, "r²SCAN against r²SCAN+rVV10": {"on_each_pair's_order": {"agree": 3, "disagree": 0}, "mean_difference": 1.17, "mean_absolute_difference_as_percent_of_the_mean_size": 1.7}, "PBEsol against r²SCAN+rVV10": {"on_each_pair's_order": {"agree": 3, "disagree": 0}, "mean_difference": -0.3, "mean_absolute_difference_as_percent_of_the_mean_size": 0.4}, "LDA against r²SCAN+rVV10": {"on_each_pair's_order": {"agree": 3, "disagree": 0}, "mean_difference": -0.533, "mean_absolute_difference_as_percent_of_the_mean_size": 0.8}}}]}